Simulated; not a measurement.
{"formula": "Ca3Cr2Si3O12", "space_group": "Ia-3d", "property": "relaxed structure and ground state", "method": {"name": "vdW-DF2", "program": "VASP 6.6.1", "in_general": "The crystal is relaxed with density functional theory in VASP, a plane-wave PAW code, using vdW-DF2, a nonlocal van der Waals functional, with spin. DFT starts from a learned potential's guess (PET-MAD or PET-OMat) where that lies near the starting structure, and from the starting structure too where the guess goes far. A few collinear magnetic orders are tried wherever a moment survives, and the relaxation keeps the starting symmetry unless such an order lowers it. All this is at 0 K, for perfectly ordered crystals, without zero-point energy, spin–orbit coupling or a Hubbard U. VASP gives the energies, forces and stresses, and our own optimiser moves the atoms and the cell, with the stress corrected for the finite cutoff.", "caveats": ["This functional's exchange is a GGA's, which makes a magnetic insulator's gap far too narrow, or closes it. In our test rev-vdW-DF2 gave NiCl₂ 1.0 eV, where HSE06 gave 4.2."]}, "notes": ["This functional's exchange is a GGA's, which makes a magnetic insulator's gap far too narrow, or closes it. In our test rev-vdW-DF2 gave NiCl₂ 1.0 eV, where HSE06 gave 4.2."], "values": {"volume_Å3_per_atom": 11.47, "density_g_per_cm3": 3.62, "formation_energy_eV_per_atom": -3.046, "band_gap_eV": 2.36, "least_direct_gap_eV": 2.39, "magnetic_order": "antiferromagnetic", "net_spin_moment_μB_per_formula_unit": 0.0, "largest_atomic_spin_moment_μB": 2.43}, "structure": {"cell": {"a": 12.243}, "sites": [["Ca", "24c", 0.125, 0, 0.25], ["Cr", "16a", 0, 0, 0], ["Si", "24d", 0.375, 0, 0.25], ["O", "96h", 0.0392, 0.0477, 0.6552]], "relaxed_in": "vdW-DF2", "starting_structure": "a measured one from the Crystallography Open Database", "before_relaxation": {"space_group": "Ia-3d", "cell": {"a": 11.997}, "sites": [["Ca", "24c", 0.125, 0, 0.25], ["Cr", "16a", 0, 0, 0], ["Si", "24d", 0.375, 0, 0.25], ["O", "96h", 0.0392, 0.0477, 0.6543]]}}, "measured": ["Measured at an unlisted temperature: a = 11.997 Å (Andrut and Wildner, Physics and Chemistry of Minerals, 2002; COD 9007149). The relaxed volume is 6.3% larger. In the measured cell, the relaxed fractional coordinates put every atom within 0.02 Å of its measured place."], "notes_on_the_results": {"notes": ["Relaxed Ca₃Cr₂Si₃O₁₂: space group Ia-3d, 80 atoms in the primitive cell, 11.47 Å³ per atom, 3.62 g/cm³", "Neighbours: Ca has 8 O (4 at 2.39 and 4 at 2.55 Å). Cr has 6 O at 2.04 Å [CrO₆ octahedron]. Si has 4 O at 1.67 Å [SiO₄ tetrahedron, angles 102 to 113°]. O has 1 Si at 1.67 Å, 1 Cr at 2.04 Å (Si–O–Cr 134°) and 2 Ca at 2.39 and 2.55 Å. The shortest Ca–Si distance is 3.06 Å, Ca–Cr 3.42 Å, Cr–Si 3.42 Å, Ca–Ca 3.75 Å and Si–Si 3.75 Å.", "Formation energy: −3.046 eV per atom, from fcc Ca (space group Fm-3m), antiferromagnetic bcc Cr (space group Im-3m), Si (space group Fd-3m) and O₂ molecules.", "Magnetism: antiferromagnetic, with no net moment. Spins are opposed in all of the Cr–Cr pairs at 5.30 Å and in none at 6.12 Å. The spins form alternating (100) layers, 3.1 Å apart. The moments within atomic spheres, whose radii are about 0.4 of each atom's shortest bond and so grow with it, are Cr ±2.43 μB. A doubled cell would be over our limit of 80 atoms, so spins that are one cell apart were parallel in every start.", "This is the lowest state found from five collinear starts. On the structure relaxed from parallel spins, rougher runs with fewer k-points give the states these energies in meV per Cr, by the share of Cr–Cr pairs that are opposed: this order (all at 5.30 Å), −3.0; half at 5.30 Å, −0.5; parallel, 0; no moments, +1888. With the full k-points, and relaxed only where that promised a gain, this state lies 2.9 meV per Cr below parallel spins. Relaxing this order promised next to no gain, so its structure is the one to which the parallel start relaxed. In the list, the state at +1888 is a metal.", "Band gap (vdW-DF2): 2.36 eV, indirect, from H to Γ. The least direct gap is 2.39 eV, at a point near k = (0.55, 0, 0). Here k is in the reciprocal axes of the conventional cell."]}, "run_times": {"this_calculation": ["The learned potential PET-OMat, first guess at the structure, which DFT may not use (80 atoms): 15 s on 4 vCPUs (Intel Xeon).", "VASP, vdW-DF2 single point, 8 runs (80 atoms): from 5.1 min (2×2×2 k-mesh, light settings) to 16 min (3×3×3 k-mesh, spin-polarised) on 32 vCPUs, summing to 81 min.", "The learned potential PET-OMat, finite-difference Hessian to precondition DFT's relaxation (80 atoms): 10 s on 4 vCPUs (Intel Xeon).", "VASP, vdW-DF2 relaxation (80 atoms, 2×2×2 k-mesh, spin-polarised, 4 steps): 33 min on 32 vCPUs (AMD EPYC).", "VASP, vdW-DF2 single point with band energies (80 atoms, 3×3×3 k-mesh, bands at 23 k-points, spin-polarised): 74 min on 32 vCPUs (AMD EPYC).", "Together these used 101 vCPU-hours."]}}